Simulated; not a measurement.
{"formula": "Co2RhGa3", "space_group": "P4/mmm", "property": "orbital make-up of the electronic states", "method": {"name": "r²SCAN, with Löwdin's projections of the states", "program": "our DFT code", "known_error": "In our tests on 61 crystals, our DFT code and VASP agreed within 0.05 eV on a centre and 1 point on a share nine times in ten, but another choice of orbitals often changes a share by 10 to 60% of itself, and typically moves a centre by 0.1 eV, or by 0.3 for an early metal's d and 0.7 for a metal's p."}, "notes": ["Our DFT code projects the states on free atoms' orbitals, made orthogonal by Löwdin's method, and our own script averages over energy, so counts and shares are approximate.", "A shell's centre is the mean energy of the middle 80% of its filled states, over all its element's atoms, and its marks are the means around their 10% and 90% points. Its count includes its share of the bonds, so a formally empty shell has one too.", "Energies are from the Fermi level, and states are counted down to −12 eV, or −17 for Ga 4s and Ga 4p. A shell may have gaps between its marks, so its centre is a mean and needn't be a level. Weight in a distant band can pull a mark far out, and the centre too.", "Densities of states are of both spins, and are converged to about 5%, except beside narrow peaks and in dips. Those at the Fermi level are averaged over about 0.1 eV, so beside a steep edge they take in its tail.", "The rest of the states lies in shells that aren't named, such as most elements' outer s, or in no orbital, as between the atoms. Most metals' empty p shells aren't projected on, so their neighbours' counts and shares take in part of that weight.", "The remaining notes are on the crystal's structure and ground state.", "r²SCAN puts the magnetic metals Cr, Fe and Co too low in energy beside many of their compounds, so one that has been made can seem unstable, most of all where that element is among its competing phases.", "r²SCAN can give a metal moments that are too large, or that the real one lacks, and can choose the wrong order."], "values": {"filled_shells": {"Co 3d": {"electrons_per_atom": 8.0, "centre_eV": -1.87, "lower_mark_eV": -3.9, "upper_mark_eV": -0.8}, "Rh 4d": {"electrons_per_atom": 8.4, "centre_eV": -3.08, "lower_mark_eV": -5.7, "upper_mark_eV": -1.3}, "Ga 4s": {"electrons_per_atom": 1.0, "centre_eV": -7.96, "lower_mark_eV": -10.8, "upper_mark_eV": -4.6}, "Ga 4p": {"electrons_per_atom": 2.3, "centre_eV": -4.7, "lower_mark_eV": -9.1, "upper_mark_eV": -1.6}}, "states_at_the_fermi_level_per_eV_per_atom": 0.24, "mean_states_per_eV_per_atom_in_ranges_from_the_fermi_level": {"−1.5 to 0 eV": 0.95, "−0.3 to 0 eV": 0.29, "0 to 0.3 eV": 0.22, "0 to 1.5 eV": 0.44}, "shares_at_the_fermi_level_percent": {"Co 3d": 55, "Ga 4p": 21, "Rh 4d": 14, "Ga 4s": 3, "the rest": 7}, "states_at_the_fermi_level_per_eV_per_atom_of_its_element": {"Co 3d": 0.39, "Rh 4d": 0.2, "Ga 4s": 0.013, "Ga 4p": 0.1}}, "structure": {"cell": {"a": 2.934, "c": 8.57}, "sites": [["Co", "2g", 0, 0, 0.3392], ["Rh", "1a", 0, 0, 0], ["Ga", "1d", 0.5, 0.5, 0.5], ["Ga", "2h", 0.5, 0.5, 0.1805]], "relaxed_in": "r²SCAN", "starting_structure": "a calculated one from the Alexandria database"}, "ground_state": {"method": "r²SCAN", "program": "our DFT code", "energy_above_hull_meV_per_atom": 5, "magnetic_order": "antiferromagnetic"}, "notes_on_the_results": {"notes": ["Within 1.5 eV of the Fermi level the density of states, per eV and atom and averaged over about 0.1 eV, is highest (2.03) at the lower end of that range. Within 1.5 eV of the Fermi level it is lowest (0.22) at +0.15 eV."]}, "run_times": {"this_property": ["Our DFT code, r²SCAN single point with density of states (6 atoms, 576 k-points, 3,872-point k-mesh for the density of states, spin-polarised): 46 s on 16 vCPUs (AMD EPYC)."]}}